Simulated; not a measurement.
{"formula": "Sr5Ta4O15", "space_group": "P-3c1", "property": "Seebeck coefficient against doping and temperature", "of": {"carriers": "electrons"}, "method": {"name": "Boltzmann equation at a constant relaxation time, on r²SCAN's bands with spin–orbit coupling", "program": "The DFT code and BoltzTraP2 26.3.1", "known_error": "In our only tests with gaps over 1 eV in r²SCAN, on three oxides and TiCoSb, whose gaps reach 2.2 eV, it fell short of all 14 measured coefficients, typically by a third. Our checks add no k-points between the lines that a note describes, so a value can occasionally be off by several times what they show, above all where many bands cross near an edge, as in a supercell."}, "notes": ["Each mass is that of one parabolic band with as many electrons and the same conductivity or Seebeck coefficient.", "While one sign of carrier conducts, the coefficient depends on how the relaxation time changes with energy, and not on its length. The second set of values has scattering in proportion to the density of states, which in doped crystals missed measurements by more, nearly always falling short, and sometimes had the wrong sign.", "Doping only moves the Fermi level in the static crystal's bands, which is crude at 10²¹ per cm³. Phonon drag and polarons are left out, and whether the crystal can be so doped or so heated isn't calculated.", "The remaining notes are on the crystal's structure and ground state.", "In a wide-gap oxide of Ti, V, Nb, Ta, Mo or W, the gap in r²SCAN is typically 0 to 15% below the measured edge of absorption, by our tests."], "caution": "Some of these results are doubtful; see the notes after them.", "structure": {"cell": {"a": 5.661, "c": 23.057}, "sites": [["Sr", "2a", 0, 0, 0.25], ["Sr", "4d", "1/3", "2/3", 0.0281], ["Sr", "4d", "1/3", "2/3", 0.3601], ["Ta", "4c", 0, 0, 0.0921], ["Ta", "4d", "1/3", "2/3", 0.1978], ["O", "6f", 0.4594, 0, 0.25], ["O", "12g", 0.1012, 0.3317, 0.4439], ["O", "12g", 0.1209, 0.3304, 0.6546]], "relaxed_in": "r²SCAN", "starting_structure": "a calculated one from the Materials Project"}, "values": {"net_doping_per_cm3": [1e+18, 1e+19, 1e+20, 1e+21], "seebeck_coefficient_microvolt_per_K": {"300 K": [-541, -343, -154, -79], "600 K": [-649, -452, -262, -133], "900 K": [-727, -529, -335, -169]}, "seebeck_coefficient_with_scattering_by_density_of_states_microvolt_per_K": {"300 K": [-507, -310, -122, -2], "600 K": [-584, -386, -191, -54], "900 K": [-648, -450, -256, -109]}, "seebeck_coefficient_by_axis_microvolt_per_K": {"a": {"300 K": [-542, -344, -155, -79], "600 K": [-650, -452, -262, -133], "900 K": [-727, -529, -335, -169]}, "c": {"300 K": [null, null, null, null], "600 K": [null, null, null, null], "900 K": [null, null, null, null]}}, "conductivity_over_relaxation_time_1e18_per_ohm_m_s": {"300 K": [0.019, 0.19, 1.7, 12], "600 K": [0.015, 0.15, 1.4, 12], "900 K": [0.013, 0.13, 1.3, 11]}, "conductivity_over_relaxation_time_by_axis_1e18_per_ohm_m_s": {"a": {"300 K": [0.028, 0.28, 2.6, 17], "600 K": [0.022, 0.22, 2.1, 17], "900 K": [0.019, 0.19, 1.9, 17]}, "c": {"300 K": [null, null, null, null], "600 K": [null, null, null, null], "900 K": [null, null, null, null]}}, "fermi_level_above_the_conduction_band_bottom_eV": {"300 K": [-0.1, -0.04, 0.03, 0.18], "600 K": [-0.27, -0.15, -0.02, 0.16], "900 K": [-0.46, -0.28, -0.1, 0.13]}, "conductivity_mass_in_electron_masses": {"300 K": [1.5, 1.5, 1.6, 2.4], "600 K": [1.9, 1.9, 2.0, 2.4], "900 K": [2.2, 2.2, 2.2, 2.5]}, "seebeck_mass_in_electron_masses": {"300 K": [1.4, 1.4, 1.4, 2.7], "600 K": [1.7, 1.7, 1.7, 2.6], "900 K": [2.0, 2.0, 2.1, 2.4]}, "highest_power_factor_over_relaxation_time_1e10_W_per_m_K2_s": {"300 K": 7.2, "600 K": 20, "900 K": 32}, "doping_at_that_power_factor_per_cm3": {"300 K": 1e+21, "600 K": 1e+21, "900 K": 1e+21}, "seebeck_coefficient_at_that_power_factor_microvolt_per_K": {"300 K": -79, "600 K": -133, "900 K": -169}, "with_a_coefficient_of_at_least_100_microvolt_per_K": {"highest_power_factor_over_relaxation_time_1e10_W_per_m_K2_s": {"300 K": 4.1}, "doping_at_that_power_factor_per_cm3": {"300 K": 9e+19}, "seebeck_coefficient_at_that_power_factor_microvolt_per_K": {"300 K": -166}}, "gap_of_these_bands_eV": 3.84}, "ground_state": {"method": "r²SCAN", "program": "dft", "energy_above_hull_meV_per_atom": 0, "magnetic_order": "none"}, "notes_on_the_results": {"notes": ["The bands have a gap of 3.84 eV, against a gap of 3.94 eV without spin–orbit coupling.", "The sums count the calculated bands' states within 1.2 eV of the band edges, with BoltzTraP2's limit on the Fermi function's argument (fd._FD_XMAX) set to 60. For the second set, our script finds the mean squared velocity at each energy in bins of 0.005 meV, on up to eight randomly shifted k-meshes.", "BoltzTraP2 interpolated the bands from 116 k-points that symmetry leaves distinct, and misses further points near the edges by about 4 meV. The crystal's lattice planes lie up to 23.1 Å apart, so each k-point near a band edge was put on a line of 16 across the zone, at right angles to those planes. As a check, the sums were repeated with lines of half as many, and with a Fourier series that is smoother from one line to the next, each time with other random shifts. That changes the given tables of Seebeck coefficients and conductivities by 5% or less, with a coefficient's size taken as at least 86 μV/K and at most 500. Any that it changes by over 5%, or doesn't give, is null, as is an axis's coefficient wherever its conductivity is. So is any mass or power factor that rests on one, or itself changes by over 10%, or whose best doping isn't settled.", "The values without an axis are for grains of all orientations side by side. It can conduct under 5% as well along c as it does at best, so the coefficient there is of little use.", "The highest power factor is sought among the dopings of 10¹⁷ to 10²¹ per cm³ that give the coefficient the carriers' own sign, and leave the Fermi level within 0.5 eV of the gap. At 300, 600 and 900 K it is still rising at one of those limits. At 300 K its coefficient is under 100 μV/K in size, so the carriers' own conduction of heat would leave a poor thermoelectric.", "The remaining notes are on the crystal's structure and ground state.", "Learned potentials relaxed some other structures of this formula and put them higher, and DFT didn't calculate them, so one may still be lower."]}, "run_times": {"this_property": ["r²SCAN+SOC single point with band energies, 2 runs (48 atoms, 16 k-points): 63 s (bands at 16 k-points) and 2.0 min (bands at 37 k-points) on 16 vCPUs (Intel Xeon).", "r²SCAN+SOC single point with band energies (48 atoms, 16 k-points, bands at 101 k-points): 3.2 min on 16 vCPUs (Intel Xeon).", "BoltzTraP2, band interpolation and Boltzmann transport, 3 runs (48 atoms, 43 bands): from 36 s (60 irreducible k-points) to 2.0 min (116 irreducible k-points) on 4 vCPUs (AMD EPYC), summing to 3.8 min.", "Together these used 1.9 vCPU-hours."]}}